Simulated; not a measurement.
{"formula": "Ag3SiP7", "space_group": "P2_1/m", "property": "refractive index and optical absorption", "method": {"name": "r²SCAN by independent particles, moved to HSE06's gap, without excitons, local fields, phonons or spin–orbit coupling", "program": "dft", "known_error": "In our tests on 54 crystals with direct gaps over 1.2 eV, it missed the refractive index measured below the gap by 3% on average, while Abbe numbers were about a quarter too high, and absorption near the edge was often only half the measured."}, "notes": ["The onsets share the error of HSE06's gap. In our tests on 80 compounds of Cu or Ag, HSE06 missed the measured gap by 0.35 eV on average, and was usually too narrow.", "Coordinates of k are in the reciprocal axes of the conventional cell."], "values": {"refractive_index_at_long_wavelengths": 3.69, "electronic_permittivity": 13.6, "refractive_index_at_589_nm": 4.75, "refractive_index_at_589_nm_by_polarisation": {"perpendicular to the ab plane": 4.18, "along a": 5.02, "along b": 5.0}, "birefringence_at_long_wavelengths": 0.281, "birefringence_at_589_nm": 0.836, "abbe_number": null, "onset_of_direct_absorption_at_1_per_μm_eV": 1.43, "onset_above_band_gap_eV": 0.46, "onset_of_direct_absorption_at_10_per_μm_eV": 1.93, "direct_absorption_at_589_nm_per_μm": 15, "efficiency_of_an_ideal_solar_cell_0.5_μm_thick_by_direct_absorption_percent": 22.2}, "structure": {"cell": {"a": 6.213, "b": 10.989, "c": 6.318, "beta": 106.93}, "sites": [["Ag", "2e", 0.0775, 0.25, 0.31], ["Ag", "4f", 0.3046, 0.6161, 0.6961], ["Si", "2e", 0.6932, 0.25, 0.9455], ["P", "2e", 0.3041, 0.25, 0.731], ["P", "4f", 0.1704, 0.0816, 0.8356], ["P", "4f", 0.1992, 0.6031, 0.2779], ["P", "4f", 0.2837, 0.0806, 0.1957]], "relaxed_in": "r²SCAN", "starting_structure": "a guess, made by putting other elements into another crystal's structure, and relaxing or resizing it with learned potentials"}, "ground_state": {"method": "r²SCAN", "program": "dft", "energy_above_hull_meV_per_atom": 23, "magnetic_order": "none"}, "notes_on_the_results": {"notes": ["Every transition is moved up by 0.38 eV, which makes the least direct gap 1.02 eV, as in HSE06. The band gap in HSE06 is 0.97 eV, and without phonons nothing is absorbed between the two.", "The transition across r²SCAN's least direct gap, at a point near k = (0.28, 0, 0.39), is weak: its Kane energy 2|p|²/m is 0.11 eV, as a mean over polarisations. The first transition at that point whose mean Kane energy is 1 eV or more lies 1.23 eV higher.", "Direct absorption that is under 1 per μm, but can still matter in a thick piece, begins at the least direct gap of 1.02 eV.", "Some polarisation reaches 1 per μm at 1.38 eV, and at 1.57 eV all of them do, a spread of 0.19 eV. The first polarisation lies along b and the last nearly perpendicular to the ab plane, 90° apart.", "Up to 8 eV, the mean ε₂, smoothed by 0.1 eV, has a peak of 17 at 3.5 eV.", "Light of 589 nm lies above the direct gap, so the index there is the real part of a complex one, which we haven't tested and which can change fast with the wavelength. The mean index doesn't rise from 656 nm to 486, where it is 4.50 and 4.31, so it has no Abbe number.", "Sunlight (AM1.5G) offers 50.0 mA/cm² above the band gap of 0.97 eV, of which a film 500 nm thick on a mirror, with no reflection at its front, absorbs 36.0 by direct transitions. With only the radiative loss of a perfect absorber with that gap, a film's efficiency would be 22.2%.", "The remaining notes are on the crystal's structure and ground state.", "At its size, the gap in r²SCAN is typically 20 to 40% too narrow, by our tests, and can be under half the real one."]}, "run_times": {"this_property": ["HSE06 single point with band energies (22 atoms, 40 k-points, bands at 6 k-points): 27 s on 32 vCPUs (AMD EPYC).", "r²SCAN single point with independent-particle optics (22 atoms, 84 k-points, 177 bands, k·p interpolation between the k-points): 39 s on 16 vCPUs (AMD EPYC).", "r²SCAN single point with independent-particle optics (22 atoms, 84 k-points, 1 k-point for the optics, 31 empty bands): 17 s on 16 vCPUs (AMD EPYC).", "Together these used 29 vCPU-minutes."]}}